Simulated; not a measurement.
{"subject": "Segregation of P to the coherent interface of Rh(111) with Ru(0001)", "series": ["Guests at the coherent interface of Rh(111) with Ru(0001), in which the guest changes", "P at the interfaces of Rh (fcc), in which the other material or the faces that meet changes"], "method": "Plane-wave PAW r²SCAN, at a cutoff of 450 eV, with no spin–orbit coupling, zero-point energy or entropy. The periodic cell has 132 sites and one guest for every 0.75 nm² of the interface, 9.3 Å from its images. Its size is fixed, and its second interface, whose atoms are held, is 15.4 Å away across the Rh. The learned potential PET-MAD proposed forms at the interface from 35 starts. r²SCAN relaxed 4 of those forms, mostly the likeliest to be lowest. The perfect crystal, in a cell of 108 sites, was searched likewise. The starts had the guest both on sites and in holes, and an atom that it replaces goes to the perfect crystal. A guest beside a vacancy wasn't tried, and a large one may lie lower there. Nor was it tried on the sites of the Ru or inside that, where it may lie lower. Relaxations ran to 0.015 eV/Å, looser than the program's default, on 6 k-points with a Gaussian smearing of 0.25 eV. Each energy is a single point on 33 k-points, at a smearing of 0.15 eV, with a search for lower electronic states, extrapolated to no smearing. In those the program solves a few k-points and interpolates to the rest, which isn't its default, and the search's trials take a coarser mesh. The other cells' meshes are about as dense. The other methods are such single points on r²SCAN's lowest structures, scaled to their own volume of Rh: PBEsol (360 eV, lengths × 0.9943) and RPBE (360 eV, lengths × 1.0142). Neighbours are an element's atoms up to 1.25 times as far as its nearest. A segregation energy is a form's energy less that of the guest's lowest form in the perfect crystal, so a negative one means that the interface binds it. Whether the guest would dissolve or precipitate isn't tested.", "known_errors": "In our tests on 6 cases at interfaces, twice the area moved the lowest segregation energy by 0.04 eV on average (8% of the mean size, and at most 0.11 eV), and the change in the work of separation by 0.07 eV on average (8% of the mean size, and at most 0.18 eV). Harder searches on other potentials found a form over 0.05 eV lower, in the bulk or at the interface, in none of 20 random cases, and on the faces in 4 of 20. None of those tests had a compound wire or SiO2. ", "lab_check": "Too few measurements could be compared to pass or fail our segregation energies at interfaces. Against the only one, a loosely measured enthalpy at Al's interface with Al₂O₃, r²SCAN bound the guest too weakly, by 57% of the measured size.", "clean_interface": {"method": "r²SCAN", "surface_cells_of_wire_and_partner": [1, 1], "angle_between_their_shortest_lattice_vectors_deg": 0.0, "wire_strain_percent": 0, "partner_principal_strains_percent": [-0.6, -0.6], "wire_thickness_A": 15.4, "partner_thickness_A": 8.5, "wire_atoms_in_a_full_layer": 12, "wire_atoms_added_at_the_interface": 0, "wires_outer_layers": [{"atoms": 12, "spacing_from_the_partners_first_layer_A": 2.16}], "pairs_across_the_interface": {"Rh-Ru": {"shortest_A": 2.66, "within_3.46_A": {"pairs_per_nm2": 48.0, "mean_A": 2.66}}}, "work_of_separation_J_m2": 5.1, "work_of_parting_one_layer_within_the_wire_J_m2": 4.34, "found_by": "learned potentials' searches over translations and the number of the wire's atoms, with the lowest forms relaxed in r²SCAN. The orientation and termination were chosen, and the interface was kept sharp."}, "in_the_perfect_crystal": [{"form": "in place of Rh", "r²SCAN": {"site_without_the_guest": {"neighbours": "12 Rh at a mean 2.69 Å", "Voronoi_volume_A3": 13.7}, "guest_to_neighbours_A": {"Rh": [2.5, 2.52, 2.52, 2.54, 2.65, 2.65, 2.69, 2.69, 2.81, 2.82, 2.83, 2.85]}, "guest_Voronoi_volume_A3": 13.4, "largest_move_of_the_host_A": 0.03, "guest_Bader_charge_e": -0.08}}, {"form": "interstitial", "r²SCAN": {"nearest_site_of_the_clean_cell_A": 1.9, "guest_to_neighbours_A": {"Rh": [2.15, 2.15, 2.15, 2.15, 2.15, 2.15]}, "guest_Voronoi_volume_A3": 9.9, "largest_move_of_the_host_A": 0.25, "guest_Bader_charge_e": 0.57, "above_the_lowest_eV": 1.03}}], "at_the_interface": [{"form": "in place of Rh, 3.3 Å from the plane", "such_places_per_nm2": 15.99, "r²SCAN": {"site_without_the_guest": {"neighbours": "12 Rh at a mean 2.70 Å", "Voronoi_volume_A3": 13.8}, "guest_to_neighbours_A": {"Rh": [2.45, 2.46, 2.54, 2.57, 2.58, 2.66, 2.68, 2.76, 2.77, 2.87, 2.95, 2.96]}, "guest_Voronoi_volume_A3": 13.5, "largest_move_of_the_host_A": 0.04, "guest_Bader_charge_e": -0.09, "segregation_energy_eV": -0.02}}, {"form": "in place of Rh, 1.1 Å from the plane", "such_places_per_nm2": 15.99, "r²SCAN": {"site_without_the_guest": {"neighbours": "3 Ru at a mean 2.66 Å and 9 Rh at a mean 2.70 Å", "Voronoi_volume_A3": 13.7}, "guest_to_neighbours_A": {"Rh": [2.51, 2.51, 2.56, 2.62, 2.62, 2.67, 2.68, 2.72, 2.72], "Ru": [2.8, 2.83, 2.84]}, "guest_Voronoi_volume_A3": 13.4, "largest_move_of_the_host_A": 0.03, "guest_Bader_charge_e": -0.14, "segregation_energy_eV": 0.3}}, {"form": "interstitial, 4.4 Å from the plane", "such_places_per_nm2": 15.99, "r²SCAN": {"nearest_site_of_the_clean_cell_A": 1.89, "guest_to_neighbours_A": {"Rh": [2.15, 2.15, 2.15, 2.15, 2.15, 2.15]}, "guest_Voronoi_volume_A3": 9.9, "largest_move_of_the_host_A": 0.26, "guest_Bader_charge_e": 0.57, "segregation_energy_eV": 0.92}}, {"form": "interstitial, 2.2 Å from the plane", "such_places_per_nm2": 15.99, "r²SCAN": {"nearest_site_of_the_clean_cell_A": 1.88, "guest_to_neighbours_A": {"Rh": [2.14, 2.14, 2.14, 2.16, 2.16, 2.16]}, "guest_Voronoi_volume_A3": 9.9, "largest_move_of_the_host_A": 0.26, "guest_Bader_charge_e": 0.53, "segregation_energy_eV": 0.96}}], "lowest_form": {"segregation_energy_eV": {"r²SCAN": -0.02, "PBEsol": -0.02, "RPBE": -0.03}, "agreement": "In r²SCAN, PBEsol and RPBE the value is within 0.05 eV of zero."}, "cohesion": {"method": "The cell is parted between its two materials by 13 Å of vacuum, with a dipole correction, and relaxed. The change in the work of separation is the guest's energy on the faces less that in its lowest form at the interface (Rice and Wang's measure), so a positive one strengthens it and a negative one embrittles it. This is ideal brittle parting, with no plasticity, and it matters only as far as the guest gathers there. r²SCAN relaxed 4 of the potential's forms on the faces. The two materials stay joined at the cell's second interface.", "lab_check": "This sort missed its lab check, of the sign of a guest's effect on adhesion. With the guest in the lowest form that counted on either face, r²SCAN (in some cases r²SCAN+rVV10) had the right sign in 12 of 13 cases where it lowers a measured adhesion, and in 6 of 11 where it raises one (3 of 11 before we found values on oxides' faces unsound, and stopped counting them). With the guest kept on the wire's face those were 9 of 13 and 9 of 11. Most of the measurements are loose, and a bare face can be far more reactive than a real one.", "doubts": ["Some of these results are doubtful; see the notes after them."], "with_the_guest_on_the_face_of_the_wire": {"form": "added, 1.6 Å beyond the outermost plane of the face of Rh", "r²SCAN": {"guest_to_neighbours_A": {"Rh": [2.23, 2.23, 2.23]}, "largest_move_of_the_host_A": 0.12, "guest_Bader_charge_e": 0.15, "change_in_work_function_eV": 0.06, "segregation_energy_eV": -1.88}, "change_in_work_of_separation_eV_per_guest": {"r²SCAN": -1.85, "PBEsol": -1.69, "RPBE": -1.76}, "at_this_coverage": {"r²SCAN": {"J_m2": -0.39, "percent_of_the_clean_work": -7.7}}, "agreement": "The methods agree on the sign. In r²SCAN, PBEsol and RPBE it lowers the work of separation of the interface. They span 0.16 eV, or 9% of the largest."}, "with_the_guest_on_the_face_of_the_other_material": {"form": "added, 1.6 Å beyond the outermost plane of the face of Ru", "r²SCAN": {"guest_to_neighbours_A": {"Ru": [2.29, 2.29, 2.29]}, "largest_move_of_the_host_A": 0.13, "guest_Bader_charge_e": -0.18, "change_in_work_function_eV": 0.09, "segregation_energy_eV": -1.82}, "change_in_work_of_separation_eV_per_guest": {"r²SCAN": -1.79, "PBEsol": -1.59, "RPBE": -1.73}, "at_this_coverage": {"r²SCAN": {"J_m2": -0.38, "percent_of_the_clean_work": -7.5}}, "agreement": "The methods agree on the sign. In r²SCAN, PBEsol and RPBE it lowers the work of this parting, which isn't the easiest. They span 0.20 eV, or 11% of the largest."}, "notes_on_the_results": {"doubts": ["In r²SCAN, on the faces, the cell without the guest is magnetic, which may be an artefact.", "The clean Rh parts more easily within itself, so this isn't where the joint would break, and its own atoms may also gain by staying on the other face."]}}, "structure": {"about": "The lowest form at the interface, relaxed in r²SCAN, in Å, from the guest outwards. The interface is normal to z.", "cell": [[8.062, 4.654, 0.0], [-8.062, 4.654, 0.0], [1.344, -0.776, 23.932]], "atoms": "P 0.00 0.00 0.00; Rh 0.09 -1.49 -1.95; Rh -1.25 0.84 -1.95; Rh 1.42 0.83 -1.93; Rh -1.24 -2.24 0.25; Rh -2.57 0.06 0.25; Rh 1.42 -2.23 0.25; Rh -1.23 2.36 0.25; Rh 2.75 0.06 0.25; Rh 1.42 2.37 0.25; Rh -1.25 -0.71 2.48; Rh 1.43 -0.71 2.48; Rh 0.09 1.61 2.48; Rh -2.61 -1.49 -1.95; Rh 2.78 -1.49 -1.94; Rh 0.09 3.17 -1.94; Rh 0.09 -3.04 2.48; Rh -2.60 1.61 2.48; Rh 2.77 1.61 2.48; Rh -1.26 -0.71 -4.14; Rh 1.43 -0.71 -4.14; Rh 0.08 1.61 -4.14; Rh -1.25 -3.82 -1.95; Rh -3.95 0.84 -1.95; Rh -2.60 3.16 -1.95; Rh -3.94 -2.27 0.24; Rh 0.08 -4.59 0.25; Rh 4.12 0.84 -1.94; Rh -2.60 -3.04 2.47; Rh -3.95 -0.72 2.47; Rh 4.12 -2.27 0.25; Rh 2.78 -3.04 2.47; Rh 4.12 -0.72 2.47; Ru 0.09 -1.49 4.65; Ru -1.25 0.84 4.65; Ru 1.43 0.84 4.65; Rh 0.08 -3.05 -4.16; Rh -2.61 1.62 -4.16; Rh 2.78 1.62 -4.15; Rh -5.29 0.06 0.25; Rh 5.46 0.06 0.25; Ru -2.59 -1.48 4.63; Ru 2.77 -1.48 4.63; Ru 0.09 3.16 4.63; Rh -2.60 -3.04 -4.14; Rh -3.94 -0.71 -4.14; Rh -5.29 -1.49 -1.94; Rh -1.26 3.94 -4.14; Rh 4.11 -0.71 -4.14; Ru -1.25 -3.81 4.64; Ru -3.94 0.84 4.64; Ru 1.43 -3.81 4.64; Ru 4.12 0.84 4.64; Rh 0.09 0.06 -6.33; Rh -1.26 -2.27 -6.34; Rh -2.60 0.06 -6.34; Rh 1.43 -2.27 -6.34; Rh -1.26 2.39 -6.34; Rh -5.29 1.61 -4.14; Ru -1.26 -0.71 6.76; Rh 2.77 0.06 -6.33; Rh 1.43 2.39 -6.33; Ru 1.43 -0.71 6.76; Ru 0.09 1.61 6.76; Rh -6.64 0.84 -1.95; Rh -6.63 -0.71 2.47; Ru -5.29 -1.49 4.64; Rh 6.81 -0.71 2.47; Ru 5.47 -1.49 4.64; Ru 0.09 -3.04 6.76; Ru -2.60 1.61 6.76; Ru 2.78 1.61 6.76; Rh -3.95 -2.27 -6.33; Rh -3.95 2.39 -6.34; Ru -2.60 -3.04 6.75; Rh -6.63 -0.72 -4.14; Ru -3.94 -0.71 6.75; Ru 2.78 -3.04 6.75; Ru 4.12 -0.71 6.75; Rh -5.29 0.06 -6.33; Rh 5.46 0.06 -6.34; Rh 0.09 -1.49 -8.53; Rh -1.26 0.84 -8.53; Rh 1.43 0.84 -8.53; Ru 0.09 -1.49 8.90; Ru -1.26 0.84 8.90; Rh -2.60 -1.49 -8.52; Ru 1.43 0.84 8.90; Rh 2.77 -1.49 -8.52; Rh 0.08 3.17 -8.52; Ru -2.60 -1.49 8.89; Rh -1.26 -3.82 -8.53; Rh -3.95 0.84 -8.53; Ru 2.78 -1.49 8.89; Ru 0.09 3.17 8.90; Rh -2.60 3.17 -8.53; Ru -6.63 -0.71 6.75; Rh 4.12 0.84 -8.53; Ru 6.81 -0.71 6.75; Ru -1.26 -3.81 8.89; Ru -3.94 0.84 8.89; Ru 1.43 -3.81 8.89; Ru 4.12 0.84 8.89; Rh -5.29 -1.49 -8.53; Rh -7.98 0.06 -6.33; Ru -5.29 -1.49 8.89; Ru 5.46 -1.49 8.89; Rh -6.63 0.84 -8.53; Rh -1.26 -0.71 -10.76; Rh 1.43 -0.71 -10.76; Rh 0.09 1.61 -10.76; Ru -1.26 -0.71 11.01; Ru 1.43 -0.71 11.01; Ru 0.09 1.61 11.01; Rh 0.09 -3.04 -10.76; Rh -2.60 1.61 -10.76; Rh 2.77 1.61 -10.76; Ru 0.09 -3.04 11.01; Ru -2.60 1.61 11.01; Ru 2.77 1.61 11.01; Rh -2.60 -3.04 -10.76; Rh -3.94 -0.71 -10.76; Rh -1.26 3.94 -10.76; Rh 4.12 -0.71 -10.76; Ru -2.60 -3.04 11.01; Ru -3.94 -0.71 11.01; Ru 2.77 -3.04 11.01; Ru 4.12 -0.71 11.01; Rh -5.29 1.61 -10.76; Rh -6.63 -0.71 -10.76; Ru -6.63 -0.71 11.01; Ru 6.80 -0.71 11.01"}, "run_times": ["relaxations with the learned potential PET-MAD, which propose the guest's sites, 3 runs (108 to 132 atoms): 77 to 166 s each on 16 vCPUs (AMD EPYC, Intel Xeon).", "r²SCAN relaxation, 9 runs (108 to 133 atoms): 100 to 896 s each on 8 vCPUs (AMD EPYC, Intel Xeon).", "r²SCAN single point, with a search for lower electronic states, in the DFT code, 3 runs (108 to 132 atoms): 33 to 122 s each on one H200.", "r²SCAN single point, with a search for lower electronic states, in the DFT code, 5 runs (109 to 133 atoms): 35 to 144 s each on one H100.", "PBEsol stresses of the perfect crystal, for its lattice, in the DFT code (1 atoms): 6 s on 16 vCPUs (AMD EPYC).", "PBEsol single point, with a search for lower electronic states, in the DFT code, 2 runs (108 atoms): 144 to 214 s each on 8 vCPUs (AMD EPYC).", "RPBE stresses of the perfect crystal, for its lattice, in the DFT code (1 atoms): 5 s on 16 vCPUs (AMD EPYC).", "RPBE single point, with a search for lower electronic states, in the DFT code, 2 runs (108 atoms): 247 to 356 s each on 8 vCPUs (AMD EPYC).", "r²SCAN single point, with a search for lower electronic states, in the DFT code, 5 runs (132 to 133 atoms): 815 to 1,917 s each on 16 vCPUs (AMD EPYC, Intel Xeon).", "PBEsol single point, with a search for lower electronic states, in the DFT code, 4 runs (132 to 133 atoms): 31 to 39 s each on one H100.", "PBEsol single point, with a search for lower electronic states, in the DFT code (132 atoms): 291 s on 16 vCPUs (AMD EPYC 9R45).", "RPBE single point, with a search for lower electronic states, in the DFT code, 4 runs (132 to 133 atoms): 25 to 56 s each on one H100.", "RPBE single point, with a search for lower electronic states, in the DFT code (132 atoms): 568 s on 16 vCPUs (Intel Xeon 6975P-C).", "r²SCAN relaxation (132 atoms): 20 s on one H200.", "r²SCAN relaxation, 5 runs (132 to 133 atoms): 17 to 23 s each on one H100.", "PBEsol single point, with a search for lower electronic states, in the DFT code (132 atoms): 1,099 s on 32 vCPUs (AMD EPYC 9755).", "RPBE single point, with a search for lower electronic states, in the DFT code (132 atoms): 885 s on 32 vCPUs (Intel Xeon)."]}